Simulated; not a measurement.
{"formula": "Sc2Au2Zn", "space_group": "P4/mbm", "property": "optical response and colour of a metal", "method": {"name": "r²SCAN", "program": "dft", "known_error": "In our tests on 21 metals, its reflectance near 633 nm missed the measured one by 4 percentage points in the median, but by 19 to 28 in copper, TiN and AuAl₂, and in an earlier test by 38 in VN."}, "notes": ["The spectrum is that of independent particles, without local fields or spin–orbit coupling. The free electrons' damping isn't calculated, but taken as 0.1 eV. The transitions between bands are smeared by 0.1 eV, and their lifetimes, which would smooth peaks and dips, are left out.", "A reflectance is a flat surface's at normal incidence, and the colour is that of its mirror reflection in daylight. They and ε are means over polarisations. The film is free-standing and has that mean ε, and the sunlight is AM1.5G. The sphere is far smaller than the wavelength, and a value for a range is a mean over photon energy.", "r²SCAN puts the filled d bands of Au too high, so any transitions from them begin too low, in a true metal by some tenths of an eV.", "The lowest plasmon is taken as the first energy at which ε₁ rises through zero with an ε₂ under 2, or under 5 if that zero is sharp. The strongest peak of energy loss can lie far higher. Over 8 eV ε₁ often grazes zero, so the plasmon can be many eV wide, and another zero could have counted. Its energy hasn't been tested against measurement."], "structure": {"cell": {"a": 7.441, "c": 3.505}, "sites": [["Sc", "4g", 0.166, 0.666, 0], ["Au", "4h", 0.3644, 0.8644, 0.5], ["Zn", "2b", 0, 0, 0.5]], "relaxed_in": "r²SCAN", "starting_structure": "a calculated one from the Alexandria database"}, "values": {"unscreened_plasma_energy_of_free_electrons_eV": 4.6, "least_unscreened_plasma_energy_over_polarisations_eV": 3.96, "polarisation_of_plasmon_and_onset": "along c", "lowest_plasmon_eV": 12.48, "interband_onset_eV": null, "reflectance_percent": {"450 nm": 50, "550 nm": 55, "633 nm": 54, "650 nm": 55}, "permittivity_at_633_nm": {"ε1": -3.3, "ε2": 15}, "interband_ε2": {"0.5 eV": 64, "0.75 eV": 35, "1 eV": 32, "1.25 eV": 29, "1.5 eV": 19, "2 eV": 15, "3 eV": 8.5, "5 eV": 5.3}, "plasmonic_quality_−ε1/ε2_at_633_nm": 0.22, "colour_CIELAB": {"L*": 78, "a*": -3, "b*": 3, "C*": 4}, "sunlight_absorbed_by_an_opaque_piece_percent": 38, "daylight_through_a_10_nm_film_percent": 29, "width_of_hyperbolic_range_eV": 0.0, "absorption_of_a_small_sphere_in_water_um2_per_um3": {"400 to 700 nm": 22, "700 to 1350 nm": 5.5}, "mean_interband_ε2_from_800_to_2500_nm": 33}, "ground_state": {"method": "r²SCAN", "program": "dft", "energy_above_hull_meV_per_atom": 73, "magnetic_order": "none"}, "notes_on_the_results": {"notes": ["The free electrons' plasma energy is 4.60 eV (4.0 across c and 5.7 along c). The plasmon is given for light polarised along c, where the crystal conducts best. That polarisation's ε₁ first rises through zero at 5.08 eV, but with an ε₂ of 3.8 that is too damped to count as a plasmon. With such a loss a zero counts only if its width is under a fifth of its energy, and this one's width is 1.78 eV. The lowest zero that is sharp, or has little loss, is the plasmon at 12.48 eV.", "Up to 8 eV, the mean ε₂ of the transitions between bands has local peaks of 9.1 at 4.5 eV and 8.5 at 5.9 eV. For light polarised along c, the ε₂ of the transitions between bands is already over 1 at 0.3 eV, the lowest energy that is looked at, so no onset is given. A clear window, in which it stays under 1 just above the plasmon, is looked for only where the plasmon lies under 5 eV.", "The absorption of a small sphere of it in water has no strong, clear peak between 0.5 and 5 eV, but rises to 83 μm² per μm³ by 5 eV. The sphere's plasmon needs ε₁ near −3.5 and a small ε₂.", "From 3.85 eV to 4.49 eV, ε₁ is negative for one polarisation and positive for another, and that is the widest of several such stretches. But to count as hyperbolic it has to be larger in size than ε₂ in both, and no such range is 0.05 eV wide. Within that stretch it comes nearest at 4.08 eV, where ε is 2.0 + 8.1i across c and −2.8 + 6.0i along c."]}, "run_times": {"this_property": ["r²SCAN single point with independent-particle optics (10 atoms, 300 k-points, 150-point k-mesh for the optics, 153 bands, k·p interpolation between the k-points): 82 s on 4 vCPUs (AMD EPYC)."]}}